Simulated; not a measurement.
{"formula": "Ni14GaSn", "space_group": "P4/mmm", "property": "Bader charges", "method": {"name": "r²SCAN, with Bader's analysis of the density", "program": "our DFT code", "known_error": "In our tests on over 100 crystals, our DFT code's and VASP's mean charges of an element differed by 0.01 e in the median, and by about 0.3 e at most, in perchlorates, where our DFT code's match a calculation with all the electrons."}, "notes": ["Sites are numbered by element in the order of the structure's list, and are given only where an element's atoms differ by 0.05 e or more.", "A Bader charge is not an oxidation state: in a salt it's usually smaller, and in an alloy it also counts how the atoms share the space.", "Our own script averages the atoms' charges, and gives any maximum of the density on a bond between two like atoms of a non-metal or metalloid to those atoms.", "Electrons between the atoms, as in an electride, count as an atom's unless the density has a maximum there.", "The values leave out spin–orbit coupling.", "The remaining notes are on the crystal's structure and ground state.", "r²SCAN can give a metal moments that are too large, or that the real one lacks, and can choose the wrong order."], "caution": "The crystal's structure or ground state is in some doubt; see the notes after the results.", "values": {"mean_charges_e": {"Ni": -0.07, "Ga": 0.42, "Sn": 0.56}, "charges_of_unlike_sites_e": {"Ni1": 0.03, "Ni2": 0.05, "Ni3": -0.19, "Ni4": 0.0, "Ni5": -0.08}, "mean_basin_volumes_Å3": {"Ni": 11.0, "Ga": 11.4, "Sn": 14.2}}, "structure": {"cell": {"a": 5.041, "c": 7.065}, "sites": [["Ni", "1a", 0, 0, 0], ["Ni", "1c", 0.5, 0.5, 0], ["Ni", "2e", 0, 0.5, 0.5], ["Ni", "2f", 0, 0.5, 0], ["Ni", "8r", 0.2458, 0.2458, 0.2378], ["Ga", "1b", 0, 0, 0.5], ["Sn", "1d", 0.5, 0.5, 0.5]], "relaxed_in": "r²SCAN", "starting_structure": "a calculated one from the Alexandria database"}, "ground_state": {"method": "r²SCAN", "program": "our DFT code", "energy_above_hull_meV_per_atom": 42, "magnetic_order": "ferromagnetic", "kind_of_order_is_decided_in_this_method": false}, "notes_on_the_results": {"notes": ["The remaining notes are on the crystal's structure and ground state.", "The magnetic order is undecided, since the lowest states are too close to rank with confidence."]}, "run_times": {"this_property": ["Our DFT code, r²SCAN single point with Bader charges (16 atoms, 1,176 k-points, spin-polarised): 90 s on 16 vCPUs (AMD EPYC)."]}}